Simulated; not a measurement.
{"film": "Mo", "face": "Mo(110)", "precursor": "Mo(CH2CHCHCH2)3", "co_reactants": ["O2", "CH3OH"], "about": "A calculated cycle of thermal atomic layer deposition (ALD), in growth on one face of the film itself, so it says nothing of nucleation on another material. Its values are calculated, and use a measurement only where they say so. The precursor and the process may never have been tried, and volatility wasn't calculated. * marks an adsorbed species, (g) a gas and (s) a solid. Formulas show which atoms are joined, and no multiple bonds.", "caveat": "In rev-vdW-DF2's tests of this slab with Cl, CO and an adatom, a finer k-mesh than the energies' moved an energy of adsorption by up to 0.03 eV (1.5%), a wider cell (where the site was the same) by 0.02 eV (0.8%), and more held layers by 0.02 eV (0.9%), where the percentages are of those energies' mean size.", "series": ["Thermal ALD on Mo(110) with O2 and then CH3OH, in which the metal's precursor changes", "Thermal ALD on Mo(110) from Mo(CH2CHCHCH2)3, in which the co-reactant changes", "Thermal ALD from Mo(CH2CHCHCH2)3 and O2 and then CH3OH, in which the film or its face changes"], "conditions": "Mo(CH2CHCHCH2)3 at 10 Pa for 2 s, then O2 at 100 Pa for 10 s, then CH3OH at 100 Pa for 10 s, each followed by 5 s in vacuum.", "method": {"slab": "The slab was cut from the crystal at rev-vdW-DF2's lattice (a = 3.149 Å), and is 6.7 Å thick, with its lowest 50% of atoms held.", "dft": "Plane-wave PAW DFT in our DFT code. Each adsorbed fragment and each step was calculated alone on a slab about 11 to 14 Å wide. Learned potentials proposed poses and paths, and rev-vdW-DF2 gave the structures and the adsorbates' harmonic vibrations. r²SCAN+rVV10, optB88-vdW and RPBE are single points on those. optB88-vdW is close kin to rev-vdW-DF2, so their agreement shows little. RPBE has no dispersion, and can leave a molecule unbound on those structures, which acts as a false barrier to its landing, so its kinetics means little for bulky precursors.", "network": "The steps were listed by rule: the loss of each ligand, the scissions of small fragments, chosen transfers of H and of ligands, and the ways to volatile products. A step outside that list may be faster. A metal complex or silane that any of our cycles doses is taken only in the pose in which it lands, even where a step makes it on the face. Some have a form that is lower by 0.2 to about 2 eV, so such a step can be far too slow. A larger ligand breaks down only by the one or two routes that a rough search with the learned potential PET-MAD found easiest, and takes H in one order. That choice matters: for one Ru precursor, adding other cycles' carbon fragments cut the growth 7 to 600 times, and the precursor's own deposition thousands of times.", "rates": "Harmonic transition-state theory, on the adsorbates' own modes less a saddle's lowest, with those under 50 cm⁻¹ raised to that, and ideal gases with their full entropy. There's no tunnelling, and equivalent paths count once. Diffusion and a molecule's landing in its adsorbed state are assumed to have no barrier. An atom joins or leaves a solid, with no barrier, as a bare adatom. On a flat face a lone one usually lies well above the solid, so the last ligand may leave more easily at a real step or island. A metal atom can also do so with one of the face's O, as at a kink, and in a further run with one halogen. Either can give etching, which may or may not be real. Where DFT's layers of a compound film's own elements, or of Al or Zn, gather into islands, atoms also pass straight between those and the solids, which can speed etching as well as growth, though a step's values are a lone adatom's. Other atoms first have to leave theirs.", "simulation": "Our own mean-field rate equations, with 15 sites a nm² and nothing fitted to measurements, ran from the clean face for up to 100 cycles. Residues can go on building up for thousands, so even a growth that isn't marked as still changing may later fall, or stop. By-products never return, one with a metal, Si or B but no C or H leaves no faster than its vapour pressure in that functional allows (where it isn't also a reactant, and the calculated solids and 100 Pa of O2 can make it up; RPBE's is often many powers of ten above the others', and can give false etching), and the face keeps its structure. In a cycle, residues stay on top and block the face, and a solid that their chemical potentials favour is only noted. The precursor was also run by itself, on the steps that all its cycles on this face share, and once more with its metal's carbides, nitrides, oxides and phosphides free to grow and one atomic layer of the film within reach. Any carbon of its own can also become graphite, with no barrier, in a third such run, and in no other. In those three its own O, and its N except on a nitride, are crowded as its other fragments are. No other solid has a surface of its own, so the model can miss the growth of an oxide that ends a real window. The cycles ended sooner only where they repeated exactly, or were very slow to integrate. Any others are marked as still changing if their deposit varied by over 5% plus 0.005 atoms a nm² in the last 30, unless they swing. A swing's mean can depend on the time steps. Bare foreign adatoms that are under 1e-20 a site name no solid, unless the face also holds islands of them, or bare carbon chains.", "crowding": "A fragment's binding weakens as in DFT's layers of it, or of one with the same two or more atoms other than H, and steeply beyond the densest, which a small cell can make too sharp for a large ligand. Any other, and NH3, is raised by the layer's spreading pressure times its van der Waals footprint, and if it's volatile by at most its binding. Any attraction in DFT's layers is left out, unless single atoms gather into islands. A gas with a calculated vapour pressure counts as volatile above 1e-4 Pa, a sharp switch that can itself start or stop the growth. Only this cycle's own layers lend their curves, so another cycle on this face may crowd the same fragment differently. A molecule that may lie on top of the layer takes almost no room, so one that evaporates slowly can pile up past a layer. A metal complex's saddle is raised as its reactants are, and any other by the mean of its two sides. There are no hydrogen bonds between unlike species, so NH3 and H2O are hindered too much. In 5678 of our rev-vdW-DF2 calculations of a fragment or a saddle in a layer of another, made after this rule was chosen, the mean rise was 0.52 eV, and 0.80 eV by this rule, whose mean error was 0.50 eV (77% of the rises' mean size). 40% of those layers were of O, CO, Cl or F, and 75% on pure metals. A full layer can jam, since a step's products need their whole size in it, which can give a false lack of growth. Growth can be very sensitive to those sizes: making one residue 7% smaller cut one cycle's a hundredfold, and giving fragments that differ only in H their own sizes, in place of one, moved some onsets by over 200 K, in several functionals alike. The model also assumes that H crowds only H, that bare metal atoms crowd only each other, that a co-reactant's own O, N, halogen, Si, B, Al or Zn species crowd only each other (but for O beside a halide or oxide precursor), and that all the rest crowd each other. In DFT's layers those groups do crowd each other. The assumption stands in for a real layer's defects and for reactions on top of it, so the groups' amounts can add up to more than a real face holds. One further run has a single group. Where a layer was calculated in two cells, and its lone fragment binds more strongly in the wider one than in the narrower, that gain is left out, as is any smaller repulsion."}, "checks_against_measurements": ["This model missed our pass mark against published processes (70% of each outcome right, and temperatures within 50 K, better than guessing their median and 75% in order). So did an earlier version, whose cases guided its changes. It ran at its own doses, on flat faces, and is fitted to no case, but wasn't built blind to any. Growth counted, self-limited or not, at any temperature that the paper tried, unless one foreign solid stayed favoured. The figures are rev-vdW-DF2's. Its new cases are too few for a pass. Of 6 processes that grew the metal, it grew it in 3, but all of those are just old cases with one more dose. In 6 that grew an oxide or a nitride, it grew no metal, but nothing else either. For 7 precursors, its temperatures of decomposition were a mean 219 K from the published ones (42% of the absolute temperature; +162 K with its sign), or 120 K (23%; +40 K) if their carbon can become graphite, against 85 K for guessing their median. Many of the published ones are only upper bounds, and one is disputed. On the old cases, which are no test of the changes, it grew the metal in 19 of the 24 that did (RPBE in 4, and rev-vdW-DF2 in 2 if every adsorbate crowds every other), and wrongly in 3 of the 11 that didn't. It was off by 78 K (16%; +58 K) in 18 lowest reported temperatures of growth, against 47 K for guessing, and by 267 K (50%; +255 K) in 8 of decomposition, or 126 K (24%; +37 K) with graphite, against 86 K. Temperatures outside 50 to 650 °C count as those ends, and without graphite 9 of the 15 precursors didn't decompose below 650 °C. Most of the processes that grew the metal burn the ligands of Ru, Rh or Ir, and none confirms the model's growth from a chloride, or of a silicide or an aluminide.", "Against the tabulated enthalpies of 26 whole reactions of 12 precursors (halides, carbonyls and RuO₄), for each molecule of precursor, the mean absolute error was 1.57 eV (47% of the mean size) in rev-vdW-DF2, 1.59 (47%) in r²SCAN+rVV10, 1.94 (57%) in optB88-vdW and 1.76 (52%) in RPBE. Every one was too far uphill in every method, so the methods' spread doesn't show this error. VASP repeated three of them in all but RPBE, and was a further 0.05 to 0.36 eV uphill (2% to 13% of the error). In rev-vdW-DF2, 93 differences between them of over 0.3 eV (5.1 on average) were 15% off, and 95% had the right sign. So rev-vdW-DF2 missed our pass mark (0.5 eV and 15%). For 3 that burn two precursors' ligands, the mean absolute error was 5.53 eV (8.9% of the mean size) in rev-vdW-DF2, 4.46 (7.1%) in r²SCAN+rVV10, 5.67 (9.1%) in optB88-vdW and 4.88 (7.8%) in RPBE. So rev-vdW-DF2 missed our pass mark (the same).", "Against 15 barriers of small molecules on Ru, Rh, Ir and NiAl, derived from measurements (three are those of functionals that match molecular beams, one of them RPBE), the mean absolute error was 0.41 eV (46% of the mean size) in rev-vdW-DF2, 0.50 (55%) in r²SCAN+rVV10, 0.35 (39%) in optB88-vdW and 0.16 (18%) in RPBE. On average rev-vdW-DF2 put the 7 from the gas 0.56 eV (77%) too low, the 5 splittings on the surface 0.29 eV (31%) too low and the 3 recombinations 0.28 eV (22%) too high. In rev-vdW-DF2, 29 differences between them of over 0.2 eV (0.87 on average) were 58% off, and 86% had the right sign. So rev-vdW-DF2 missed our pass mark (0.2 eV and 25%, with differences under 50% off and 85% right in sign). RPBE met it. Trends between faces are barely tested. No measured case had a halogen, a precursor or a large ligand, or was on Mo or a silicide.", "Against 9 binding energies of H, O and small molecules on Ru, Rh and Ir, derived from measurements, the mean absolute error was 0.33 eV (29% of the mean size) in rev-vdW-DF2, 0.49 (43%) in r²SCAN+rVV10, 0.33 (29%) in optB88-vdW and 0.29 (25%) in RPBE. In rev-vdW-DF2, all of them were too strong. RPBE's error is mostly that of NH₃ and two alkanes, which it binds too weakly or not at all. In rev-vdW-DF2, 7 differences between them of over 0.2 eV (0.61 on average) were 25% off, and 100% had the right sign. So rev-vdW-DF2 missed our pass mark (0.2 eV and 25%, with differences under 50% off and 85% right in sign). Trends between faces are barely tested. No measured case had a halogen, a precursor or a large ligand, or was on Mo or a compound."], "this_network": {"fragments": 58, "steps": {"with a saddle": 109, "with no saddle on their lowest proposed path": 1, "with an estimated top": 4, "left out for want of a value": 1}, "layers": 11, "left_out": ["Mo(CH2CHCHCH2)3* + O* → Mo(CH2CHCHCH2)2* + CH2CHCH(CH2)O*"]}, "how_steps_are_given": "Each functional's list is the reaction energy and the barrier (electronic, in eV), and log10 of the rate constant per second at 200, 300 and 400 °C. All are for the bare face, and count from reactants that lie apart, so crowding changes them. A rate is the constant times each reactant's coverage, and a landing's is for one site at its dose's pressure. The bonds and the prefactor are rev-vdW-DF2's, and the prefactor goes with the electronic barrier at 300 °C. The lists of fastest steps rank only scissions, chosen transfers and desorption, and not additions or most other reverse steps, which may be faster.", "cycle": {"simulation": "rev-vdW-DF2's at 275 °C", "outcome": "self-limited growth", "its last cycle's balance for each Mo atom, to two figures, without traces but with side reactions, which an endless supply of gas can make huge": "Mo(CH2CHCHCH2)3(g) + 7500 CH3OH(g) + 73 O2(g) → Mo(s) + 0.98 CH2CHCHCH2(g) + 140 CO2(g) + 7400 CO(g) + 15000 H2(g)", "route": "One closed route along that cycle's net flows, for one unit of Mo. Others run beside it, so its net reaction needn't be the balance. On balance this route takes up no CH3OH.", "net": {"reaction": "Mo(CH2CHCHCH2)3(g) + 12 O2(g) → Mo(s) + 12 CO2(g) + 9 H2(g)", "electronic energy, and free energy at 200, 300 and 400 °C with each gas at 1 bar, in eV": {"rev-vdW-DF2": [-48.33, -53.99, -54.91, -55.86], "r²SCAN+rVV10": [-47.2, -52.86, -53.78, -54.73], "optB88-vdW": [-48.56, -54.22, -55.14, -56.09], "RPBE": [-48.32, -53.98, -54.9, -55.85]}, "agreement": "The functionals agree on the sign at 300 °C, where they differ by up to 1.36 eV, or 2% of its mean size.", "by_other_methods": {"about": "Enthalpy at 298 K, partly from measurement. The gases and the solid's free atoms are in each method, in Gaussians, with rev-vdW-DF2's vibrations. The atoms condense by their elements' measured enthalpies of sublimation (CRC Handbook, 2000), and a compound forms from its elements in rev-vdW-DF2. It has no spin–orbit coupling, whose lowering of a heavy atom would put deposition further downhill. No rate or simulation uses it. Against the tabulated enthalpies of 12 reductions of gaseous halides and oxides by H₂, the mean absolute error was 0.46 eV (20% of the mean size) in ωB97M-V, 0.55 (23%) in ωB97M(2) and 0.35 (15%) in CCSD(T). So ωB97M-V missed our pass mark (0.5 eV and 15%). On the 26 reactions by which the slabs' methods were checked, the mean absolute error was 0.72 eV (21% of the mean size) in ωB97M-V, 0.85 (25%) in ωB97M(2) and 0.32 (9.4%) in CCSD(T). On the 3 that burn ligands, the mean absolute error was 1.68 eV (2.7% of the mean size) in ωB97M-V, 1.68 (2.7%) in ωB97M(2) and 0.32 (2.1%) in CCSD(T) (on the 1 that gave a value). No scored case had Rh or Ir.", "enthalpy_at_25_°C_eV": {"CCSD(T)": -52.2, "ωB97M-V": -51.79, "ωB97M(2)": -51.46}}}, "doses": [{"dose": "Mo(CH2CHCHCH2)3", "sum": "Mo(CH2CHCHCH2)3(g) → Mo(s) + 9 H2(g) + 6 C2*", "steps": [{"step": "Mo(CH2CHCHCH2)3(g) → Mo(CH2CHCHCH2)3*", "rev-vdW-DF2": [-6.94, 0.0, 3.7, 3.7, 3.6], "r²SCAN+rVV10": [-7.72, 0.0, 3.7, 3.7, 3.6], "optB88-vdW": [-6.38, 0.0, 3.7, 3.7, 3.6], "RPBE": [-3.65, 0.0, 3.7, 3.7, 3.6]}, {"step": "Mo(CH2CHCHCH2)3* → Mo(CH2CHCHCH2)2(CH2CHCCH2)* + H*", "rev-vdW-DF2": [-0.38, 0.52, 9.1, 9.9, 10.4], "r²SCAN+rVV10": [-0.42, 0.56, 8.7, 9.5, 10.1], "optB88-vdW": [-0.37, 0.55, 8.8, 9.6, 10.2], "RPBE": [-0.36, 0.55, 8.7, 9.6, 10.2], "bonds_at_the_saddle": "C–H 1.65 Å", "log10_prefactor": 14.4}, {"step": "Mo(CH2CHCHCH2)2(CH2CHCCH2)* → Mo(CH2CHCHCH2)2* + CH2CHCCH2*", "rev-vdW-DF2": [-0.36, 0.3, 10.4, 10.9, 11.2], "r²SCAN+rVV10": [-0.39, 0.3, 10.4, 10.9, 11.2], "optB88-vdW": [-0.43, 0.33, 10.1, 10.6, 11.0], "RPBE": [-0.52, 0.31, 10.3, 10.8, 11.1], "bonds_at_the_saddle": "Mo–C 3.28 Å", "log10_prefactor": 13.5}, {"step": "Mo(CH2CHCHCH2)2* → Mo(CH2CHCHCH2)(CH2CHCCH2)* + H*", "rev-vdW-DF2": [-0.32, 0.59, 8.1, 9.0, 9.6], "r²SCAN+rVV10": [-0.41, 0.62, 7.7, 8.7, 9.4], "optB88-vdW": [-0.28, 0.63, 7.7, 8.6, 9.3], "RPBE": [-0.23, 0.64, 7.5, 8.5, 9.2], "bonds_at_the_saddle": "C–H 1.67 Å", "log10_prefactor": 14.1}, {"step": "Mo(CH2CHCHCH2)(CH2CHCCH2)* → Mo(CH2CHCHCH2)* + CH2CHCCH2*", "rev-vdW-DF2": [-0.36, 0.72, 5.9, 7.2, 8.2], "r²SCAN+rVV10": [-0.39, 0.86, 4.4, 6.0, 7.2], "optB88-vdW": [-0.34, 0.63, 6.8, 8.0, 8.9], "RPBE": [-0.48, 0.67, 6.5, 7.7, 8.6], "bonds_at_the_saddle": "Mo–C 2.54 Å", "log10_prefactor": 13.6}, {"step": "CH2CHCCH2* → CH2CHCCH* + H*", "times": "3", "rev-vdW-DF2": [-0.73, 0.28, 11.3, 11.6, 11.9], "r²SCAN+rVV10": [-0.81, 0.28, 11.3, 11.6, 11.9], "optB88-vdW": [-0.67, 0.34, 10.6, 11.1, 11.5], "RPBE": [-0.69, 0.31, 11.0, 11.4, 11.7], "bonds_at_the_saddle": "C–H 1.49 Å", "log10_prefactor": 14.1}, {"step": "CH2CHCCH* → CHCHCCH* + H*", "times": "3", "rev-vdW-DF2": [-0.33, 0.51, 9.1, 9.9, 10.4], "r²SCAN+rVV10": [-0.38, 0.54, 8.8, 9.6, 10.2], "optB88-vdW": [-0.33, 0.54, 8.7, 9.5, 10.1], "RPBE": [-0.28, 0.55, 8.7, 9.5, 10.1], "bonds_at_the_saddle": "C–H 1.61 Å", "log10_prefactor": 14.3}, {"step": "CHCHCCH* → C2H2* + CHC*", "times": "3", "rev-vdW-DF2": [-0.95, 0.41, 8.9, 9.6, 10.1], "r²SCAN+rVV10": [-1.09, 0.4, 9.0, 9.7, 10.2], "optB88-vdW": [-0.95, 0.46, 8.4, 9.2, 9.8], "RPBE": [-0.97, 0.46, 8.4, 9.2, 9.8], "bonds_at_the_saddle": "C–C 1.85 Å", "log10_prefactor": 13.2}, {"step": "C2H2* → CHC* + H*", "times": "3", "rev-vdW-DF2": [-0.03, 1.07, 3.5, 5.3, 6.5], "r²SCAN+rVV10": [-0.08, 1.12, 3.0, 4.8, 6.1], "optB88-vdW": [-0.01, 1.1, 3.2, 5.0, 6.3], "RPBE": [0.01, 1.12, 3.0, 4.9, 6.2], "bonds_at_the_saddle": "C–H 1.69 Å", "log10_prefactor": 14.7}, {"step": "CHC* → C2* + H*", "times": "6", "rev-vdW-DF2": [-0.15, 1.0, 3.8, 5.5, 6.6], "r²SCAN+rVV10": [-0.21, 1.02, 3.6, 5.3, 6.5], "optB88-vdW": [-0.14, 1.05, 3.3, 5.1, 6.3], "RPBE": [-0.1, 1.05, 3.3, 5.0, 6.3], "bonds_at_the_saddle": "C–H 1.39 Å", "log10_prefactor": 14.3}, {"step": "2 H* → H2*, with no saddle by assumption", "times": "9", "note": "Many starts of H2* fell apart as they relaxed on the learned potential PET-MAD, so the simulation lets it split and rejoin with no saddle, beside any path that has one. DFT didn't test that.", "reaction_energy_eV": {"rev-vdW-DF2": 1.01, "r²SCAN+rVV10": 1.13, "optB88-vdW": 0.99, "RPBE": 0.95}}, {"step": "H2* → H2(g)", "times": "9", "rev-vdW-DF2": [0.4, 0.4, 10.5, 11.1, 11.6], "r²SCAN+rVV10": [0.49, 0.49, 9.5, 10.3, 10.9], "optB88-vdW": [0.35, 0.35, 11.0, 11.6, 11.9], "RPBE": [0.21, 0.21, 12.6, 12.8, 13.0], "log10_prefactor": 14.7}, {"step": "MoO(CH2CHCHCH2)* → MoO* + CH2CHCHCH2*", "rev-vdW-DF2": [0.51, 1.0, 2.9, 4.8, 6.1], "r²SCAN+rVV10": [0.53, 1.05, 2.3, 4.3, 5.7], "optB88-vdW": [0.48, 0.94, 3.5, 5.3, 6.5], "RPBE": [0.4, 0.87, 4.3, 5.9, 7.1], "bonds_at_the_saddle": "Mo–C 3.02 Å", "log10_prefactor": 13.6}, {"step": "CH2CHCHCH2* → CH2CHCCH2* + H*", "rev-vdW-DF2": [-0.56, 0.35, 10.6, 11.1, 11.4], "r²SCAN+rVV10": [-0.62, 0.37, 10.4, 10.9, 11.3], "optB88-vdW": [-0.55, 0.38, 10.3, 10.8, 11.2], "RPBE": [-0.54, 0.38, 10.3, 10.8, 11.2], "bonds_at_the_saddle": "C–H 1.64 Å", "log10_prefactor": 14.2}, {"step": "MoO* → Mo(s) + O*, as at a kink, with no saddle by assumption", "reaction_energy_eV": {"rev-vdW-DF2": -1.58, "r²SCAN+rVV10": -1.63, "optB88-vdW": -1.51, "RPBE": -1.52}}, {"step": "Mo(CH2CHCHCH2)* + O* → MoO(CH2CHCHCH2)*", "note": "Its lowest proposed path had no saddle. Any further barrier is the height of a pose on that path over the lowest one.", "rev-vdW-DF2": [0.01, 0.72, 5.6, 7.1, 8.1], "r²SCAN+rVV10": [-0.03, 0.72, 5.7, 7.1, 8.2], "optB88-vdW": [0.03, 0.7, 5.8, 7.3, 8.3], "RPBE": [0.13, 0.74, 5.5, 7.0, 8.0], "log10_prefactor": 13.5}]}, {"dose": "O2", "sum": "12 O2(g) + 6 C2* → 12 CO2(g)", "steps": [{"step": "O2(g) → O2*", "times": "12", "rev-vdW-DF2": [-1.65, 0.0, 5.2, 5.1, 5.1], "r²SCAN+rVV10": [-1.42, 0.0, 5.2, 5.1, 5.1], "optB88-vdW": [-1.7, 0.0, 5.2, 5.1, 5.1], "RPBE": [-1.24, 0.0, 5.2, 5.1, 5.1]}, {"step": "O2* → 2 O*, with no saddle by assumption", "times": "12", "note": "Many starts of O2* fell apart as they relaxed on the learned potential PET-MAD, so the simulation lets it split and rejoin with no saddle, beside any path that has one. DFT didn't test that.", "reaction_energy_eV": {"rev-vdW-DF2": -6.85, "r²SCAN+rVV10": -7.38, "optB88-vdW": -6.89, "RPBE": -6.29}}, {"step": "C2* + O* → CCO*", "times": "6", "rev-vdW-DF2": [2.17, 2.7, -15.2, -10.2, -6.7], "r²SCAN+rVV10": [2.36, 2.87, -17.0, -11.7, -8.0], "optB88-vdW": [2.22, 2.74, -15.7, -10.6, -7.0], "RPBE": [1.98, 2.7, -15.2, -10.2, -6.7], "bonds_at_the_saddle": "C–O 1.58 Å", "log10_prefactor": 13.5}, {"step": "CCO* → CO* + C*", "times": "6", "rev-vdW-DF2": [-0.3, 0.84, 4.9, 6.4, 7.5], "r²SCAN+rVV10": [-0.37, 0.89, 4.4, 6.1, 7.2], "optB88-vdW": [-0.3, 0.79, 5.4, 6.9, 7.9], "RPBE": [-0.23, 0.64, 7.0, 8.2, 9.1], "bonds_at_the_saddle": "C–C 1.78 Å", "log10_prefactor": 13.9}, {"step": "C* + O* → CO*", "times": "6", "rev-vdW-DF2": [1.73, 2.56, -13.8, -9.0, -5.7], "r²SCAN+rVV10": [1.88, 2.79, -16.1, -11.0, -7.4], "optB88-vdW": [1.71, 2.54, -13.5, -8.8, -5.5], "RPBE": [1.4, 2.42, -12.3, -7.8, -4.7], "bonds_at_the_saddle": "C–O 1.88 Å", "log10_prefactor": 13.5}, {"step": "CO* + O* → CO2*", "times": "12", "rev-vdW-DF2": [1.47, 1.74, -5.9, -2.7, -0.4], "r²SCAN+rVV10": [1.56, 1.86, -7.2, -3.8, -1.3], "optB88-vdW": [1.51, 1.76, -6.1, -2.8, -0.5], "RPBE": [1.58, 1.77, -6.2, -2.9, -0.6], "bonds_at_the_saddle": "C–O 1.66 Å", "log10_prefactor": 12.6}, {"step": "CO2* → CO2(g)", "times": "12", "rev-vdW-DF2": [1.55, 1.55, 0.1, 3.0, 5.0], "r²SCAN+rVV10": [1.77, 1.77, -2.2, 1.0, 3.3], "optB88-vdW": [1.54, 1.54, 0.2, 3.1, 5.1], "RPBE": [0.58, 0.58, 10.5, 11.6, 12.3], "log10_prefactor": 16.7}]}]}, "competing_reactions": {"fastest_steps_of_each_reactant_and_ligand": {"Mo(CH2CHCHCH2)3*": [{"step": "Mo(CH2CHCHCH2)3* → Mo(CH2CHCHCH2)2(CH2CHCCH2)* + H*", "values": "as above"}, {"step": "Mo(CH2CHCHCH2)3* → Mo(CH2CHCHCH2)2* + CH2CHCHCH2*", "rev-vdW-DF2": [-0.17, 0.88, 4.5, 6.1, 7.3], "r²SCAN+rVV10": [-0.2, 0.94, 3.8, 5.6, 6.8], "optB88-vdW": [-0.26, 0.84, 4.9, 6.5, 7.6], "RPBE": [-0.35, 0.78, 5.6, 7.0, 8.0], "bonds_at_the_saddle": "Mo–C 3.18 Å", "log10_prefactor": 13.9}, {"step": "Mo(CH2CHCHCH2)3* + O* → Mo(CH2CHCHCH2)2(CH2CHCCH2)* + OH*", "rev-vdW-DF2": [0.74, 2.7, -14.9, -10.0, -6.6], "r²SCAN+rVV10": [0.75, 2.81, -16.1, -11.0, -7.4], "optB88-vdW": [0.75, 2.71, -15.0, -10.1, -6.7], "RPBE": [0.75, 2.73, -15.2, -10.3, -6.8], "bonds_at_the_saddle": "C–H 1.53 Å, H–O 1.17 Å", "log10_prefactor": 13.7}, {"step": "Mo(CH2CHCHCH2)3* → Mo(CH2CHCHCH2)3(g)", "rev-vdW-DF2": [6.94, 6.94, -58.4, -44.8, -35.3], "r²SCAN+rVV10": [7.72, 7.72, -66.8, -51.7, -41.1], "optB88-vdW": [6.38, 6.38, -52.4, -39.8, -31.0], "RPBE": [3.65, 3.65, -23.3, -15.8, -10.6], "log10_prefactor": 16.2}], "O2*": [{"step": "O2* → 2 O*", "rev-vdW-DF2": [-6.85, 0.08, 11.6, 11.7, 11.8], "r²SCAN+rVV10": [-7.38, 0.05, 11.9, 12.0, 12.1], "optB88-vdW": [-6.89, 0.08, 11.6, 11.8, 11.9], "RPBE": [-6.29, 0.14, 11.0, 11.2, 11.4], "bonds_at_the_saddle": "O–O 1.30 Å", "log10_prefactor": 12.4}, {"step": "O2* → O2(g)", "rev-vdW-DF2": [1.65, 1.65, -1.2, 1.7, 3.7], "r²SCAN+rVV10": [1.42, 1.42, 1.2, 3.7, 5.4], "optB88-vdW": [1.7, 1.7, -1.8, 1.2, 3.3], "RPBE": [1.24, 1.24, 3.1, 5.3, 6.8], "log10_prefactor": 16.2}], "CH3OH*": [{"step": "CH3OH* → CH3O* + H*", "rev-vdW-DF2": [-1.57, 0.25, 11.6, 11.7, 11.9], "r²SCAN+rVV10": [-1.69, 0.25, 11.5, 11.7, 11.8], "optB88-vdW": [-1.58, 0.28, 11.2, 11.4, 11.6], "RPBE": [-1.29, 0.41, 9.8, 10.3, 10.6], "bonds_at_the_saddle": "O–H 1.18 Å", "log10_prefactor": 13.9}, {"step": "CH3OH* → CH3OH(g)", "rev-vdW-DF2": [0.84, 0.84, 7.7, 9.1, 10.0], "r²SCAN+rVV10": [0.96, 0.96, 6.4, 8.0, 9.1], "optB88-vdW": [0.87, 0.87, 7.4, 8.8, 9.8], "RPBE": [0.27, 0.27, 13.0, 13.1, 13.1], "log10_prefactor": 16.5}, {"step": "CH3OH* → CH2OH* + H*", "rev-vdW-DF2": [-0.56, 0.69, 6.2, 7.2, 7.9], "r²SCAN+rVV10": [-0.66, 0.72, 6.0, 7.0, 7.7], "optB88-vdW": [-0.47, 0.78, 5.3, 6.4, 7.3], "RPBE": [-0.26, 0.91, 3.9, 5.3, 6.3], "bonds_at_the_saddle": "C–H 1.48 Å", "log10_prefactor": 13.3}], "CH2CHCHCH2*": [{"step": "CH2CHCHCH2* → CH2CHCCH2* + H*", "values": "as above"}, {"step": "CH2CHCHCH2* + O* → CH2CHCCH2* + OH*", "rev-vdW-DF2": [0.56, 1.38, -0.5, 1.9, 3.6], "r²SCAN+rVV10": [0.55, 1.47, -1.5, 1.0, 2.9], "optB88-vdW": [0.57, 1.43, -1.1, 1.4, 3.2], "RPBE": [0.57, 1.42, -1.0, 1.5, 3.2], "bonds_at_the_saddle": "C–H 1.59 Å, H–O 1.28 Å", "log10_prefactor": 14.0}, {"step": "CH2CHCHCH2* → CH2CHCHCH2(g)", "rev-vdW-DF2": [2.9, 2.9, -13.1, -7.6, -3.7], "r²SCAN+rVV10": [3.27, 3.27, -17.0, -10.8, -6.5], "optB88-vdW": [2.67, 2.67, -10.7, -5.6, -2.0], "RPBE": [1.49, 1.49, 1.9, 4.8, 6.8], "log10_prefactor": 17.9}]}, "the_precursor_alone": {"about": "One dose and purge of the precursor on the clean face at 400 °C, in rev-vdW-DF2's simulation.", "gases_given_off_less_taken_up_per_nm2": {"H2(g)": 11, "Mo(CH2CHCHCH2)3(g)": -1.2, "CH2CHCHCH2(g)": 0.034}, "left_on_each_nm2": {"C2*": 6.7, "C*": 0.86}, "one_of_its_routes": "Mo(CH2CHCHCH2)3(g) → Mo(s) + 9 H2(g) + 6 C2*", "steps": [{"step": "Mo(CH2CHCHCH2)3(g) → Mo(CH2CHCHCH2)3*", "values": "as above"}, {"step": "Mo(CH2CHCHCH2)3* → Mo(CH2CHCHCH2)2(CH2CHCCH2)* + H*", "values": "as above"}, {"step": "Mo(CH2CHCHCH2)2(CH2CHCCH2)* → Mo(CH2CHCHCH2)2* + CH2CHCCH2*", "values": "as above"}, {"step": "Mo(CH2CHCHCH2)2* → Mo(CH2CHCHCH2)(CH2CHCCH2)* + H*", "values": "as above"}, {"step": "Mo(CH2CHCHCH2)(CH2CHCCH2)* → Mo(CH2CHCHCH2)* + CH2CHCCH2*", "values": "as above"}, {"step": "Mo(CH2CHCHCH2)* → Mo* + CH2CHCHCH2*", "rev-vdW-DF2": [0.05, 0.66, 5.9, 7.2, 8.2], "r²SCAN+rVV10": [0.04, 0.72, 5.4, 6.8, 7.8], "optB88-vdW": [0.04, 0.56, 7.0, 8.1, 8.9], "RPBE": [0.0, 0.56, 7.0, 8.2, 9.0], "bonds_at_the_saddle": "Mo–C 2.94 Å", "log10_prefactor": 13.1}, {"step": "CH2CHCHCH2* → CH2CHCCH2* + H*", "values": "as above"}, {"step": "CH2CHCCH2* → CH2CHCCH* + H*", "times": "3", "values": "as above"}, {"step": "CH2CHCCH* → CHCHCCH* + H*", "times": "3", "values": "as above"}, {"step": "CHCHCCH* → C2H2* + CHC*", "times": "3", "values": "as above"}, {"step": "C2H2* → CHC* + H*", "times": "3", "values": "as above"}, {"step": "CHC* → C2* + H*", "times": "6", "values": "as above"}, {"step": "2 H* → H2*, with no saddle by assumption", "times": "9", "values": "as above"}, {"step": "H2* → H2(g)", "times": "9", "values": "as above"}, {"step": "Mo* → Mo(s)", "reaction_energy_eV": {"rev-vdW-DF2": -1.12, "r²SCAN+rVV10": -1.18, "optB88-vdW": -1.03, "RPBE": -0.99}}]}, "by_thermodynamics": {"about": "Each reactant's most favourable overall reaction by itself or with the film, whatever its rate, among the calculated solids and this network's gases, by rev-vdW-DF2's free energy at 300 °C.", "Mo(CH2CHCHCH2)3": {"reaction": "23 Mo(s) + Mo(CH2CHCHCH2)3(g) → 12 Mo2C(s) + 9 H2(g)", "electronic energy, and free energy at 200, 300 and 400 °C with each gas at 1 bar, in eV": {"rev-vdW-DF2": [-8.27, -14.92, -15.85, -16.83], "r²SCAN+rVV10": [-6.87, -13.52, -14.46, -15.43], "optB88-vdW": [-7.61, -14.26, -15.19, -16.16], "RPBE": [-5.24, -11.89, -12.82, -13.8]}, "agreement": "The functionals agree on the sign at 300 °C, where they differ by up to 3.03 eV, or 21% of its mean size."}, "O2": {"reaction": "Mo(s) + O2(g) → MoO2(s)", "electronic energy, and free energy at 200, 300 and 400 °C with each gas at 1 bar, in eV": {"rev-vdW-DF2": [-6.27, -5.32, -5.13, -4.94], "r²SCAN+rVV10": [-6.48, -5.53, -5.34, -5.15], "optB88-vdW": [-6.56, -5.61, -5.42, -5.23], "RPBE": [-5.19, -4.23, -4.04, -3.86]}, "agreement": "The functionals agree on the sign at 300 °C, where they differ by up to 1.38 eV, or 28% of its mean size."}, "CH3OH": {"reaction": "5/2 Mo(s) + CH3OH(g) → Mo2C(s) + 1/2 MoO2(s) + 2 H2(g)", "electronic energy, and free energy at 200, 300 and 400 °C with each gas at 1 bar, in eV": {"rev-vdW-DF2": [-1.41, -2.13, -2.19, -2.26], "r²SCAN+rVV10": [-1.32, -2.03, -2.09, -2.16], "optB88-vdW": [-1.53, -2.25, -2.31, -2.38], "RPBE": [-0.63, -1.35, -1.41, -1.48]}, "agreement": "The functionals agree on the sign at 300 °C, where they differ by up to 0.90 eV, or 45% of its mean size."}}, "decomposition_in_the_gas": {"method": "Single points in Gaussian bases in our DFT code, on PBE0-D3(BJ) structures, for the single steps that a search with the learned potential OrbMol-v2 found likeliest. Saddles have transition-state theory's rates, and bonds that break without one a ceiling, from rejoining at every collision. The rates are for 10 Pa of the vapour in 100 Pa of N2, and are forward ones alone, so less is lost where the products rejoin. Surfaces, chains and routes of several steps aren't counted, and can be far faster. Against 5 measured rates of silanes' and aluminium alkyls' eliminations at high pressure, the rates were off by a mean factor of 18.1 in ωB97M-V, 19.8 in PBE0-D3(BJ) and 86.0 in r²SCAN-D4. As free-energy barriers, in ωB97M-V, 8 differences between them of over 0.2 eV (0.68 on average) were 29% off, and 100% had the right sign. So ωB97M-V missed our pass mark (tenfold, with differences under 50% off and 85% right in sign). No transition metal's rate was checked, nor the slowing at low pressure. These rates aren't in the simulation.", "Mo(CH2CHCHCH2)3": {"fastest_at_400_°C": "Mo(CH2CHCHCH2)3 → Mo(CH2CHCHCH2)2 + CH2CHCHCH2", "doubts": ["Some of these results are doubtful; see the notes after them."], "log10 of a ceiling on the calculated channels' forward rate per second at 200, 300 and 400 °C": {"ωB97M-V": [4.3, 6.0, 6.5], "PBE0-D3(BJ)": [4.0, 5.9, 6.5], "r²SCAN-D4": [4.0, 5.9, 6.5], "ωB97M(2)": [-1.0, 2.9, 5.4], "CCSD(T)": [1.0, 4.5, 6.1]}, "notes_on_the_results": {"doubts": ["The fastest channel, Mo(CH2CHCHCH2)3 → Mo(CH2CHCHCH2)2 + CH2CHCHCH2, needs a change of spin, so its real rate may be lower by many powers of ten.", "ωB97M-V's energy of Mo(CH2CHCHCH2)3 → Mo(CH2CHCHCH2)2 + CH2CHCHCH2 is 32 kJ/mol below CCSD(T)'s 198 (both electronic), so the main value is unsure.", "The energy of Mo(CH2CHCHCH2)3 → Mo(CH2CHCHCH2)2 + CH2CHCHCH2 by ωB97M(2) lies 47 kJ/mol outside the other functionals' 165 to 169 (all electronic). Either side may be wrong."]}}, "O2": {"fastest_at_400_°C": "O2 → 2 O", "log10 of a ceiling on the calculated channels' forward rate per second at 200, 300 and 400 °C": {"ωB97M-V": [-48.3, -38.7, -32.0], "PBE0-D3(BJ)": [-49.1, -39.4, -32.5], "r²SCAN-D4": [-51.4, -41.2, -34.1], "ωB97M(2)": [-47.9, -38.4, -31.7], "CCSD(T)": [-45.8, -36.6, -30.2]}}, "CH3OH": {"fastest_at_400_°C": "CH3OH → CH3 + OH", "log10 of a ceiling on the calculated channels' forward rate per second at 200, 300 and 400 °C": {"ωB97M-V": [-27.2, -20.1, -15.0], "PBE0-D3(BJ)": [-26.3, -19.3, -14.4], "r²SCAN-D4": [-24.5, -17.9, -13.2], "ωB97M(2)": [-27.5, -20.3, -15.2], "CCSD(T)": [-26.8, -19.7, -14.8]}}}}, "simulated_growth": {"about": "Simulated every 25 °C. Growth is the metal's atoms a nm² in the last cycle, and counts from 0.15. It's unlimited, as in chemical vapour deposition, if it's over 30 or if a dose of the precursor by itself still deposits over a quarter as much after 200 to 1,900 s of it, on the shared steps, which lack any traps or routes that this cycle's add. That deposit may then still be changing, by tenfold or more. What one reactant deposits otherwise is named at about that share, and etching is a net loss of the metal. Such rates assume an endless supply of gas. Self-limited growth needn't be saturated, since the cycle may clear the residues that stop a reactant by itself. A window is where growth is self-limited, the metal's share of the deposit is within 9 at.% of the film's, the precursor doesn't go on depositing with its residues, and no foreign solid is named. One is named only if it's favoured at the end of every dose (in unlimited growth, of the precursor's), among the elements and the incomplete set of compounds, nearly all binary, that were calculated. The face also has to hold over one atom a nm² of each of its foreign elements, even if only in whole ligands, so a solid may be favoured within a window too. Of several, the one that gains most for each of its atoms is named, though another may be more stable. Wherever growth passed those tests as self-limited, up to five cycles were also run with the precursor's dose 100 times as long, and likewise with that of any co-reactant with Al or Zn. The precursor's part of a deposit is its metal, and that co-reactant's is all the rest. Unless that part was then under 4.5 atoms a nm², or under 7.5 times the usual growth, whole runs followed with the dose 10 and 100 times as long, and one that swings gives its mean. A rise from one length to the next is steep if each usual dose's length adds over 0.15 atoms a nm², and over a quarter of the usual growth. Growth doesn't count as self-limited where that part passes 45 atoms a nm² (80 for the precursor on a metal, with a co-reactant of Si or B, or with one of Al or Zn where the precursor alone deposits under 0.15) with or after a steep rise, even if it then levels off. Where the hundredfold dose gave under 45, but over 13.5 and over 22.5 times the usual growth, a dose 1,000 times as long was run too, which counts only if its own rise is steep. All those runs start from the clean face, which a longer dose can poison sooner, so a rise can be missed. The amounts are given up to 400 °C, and not for the further runs. All four functionals put every checked deposition from a halide, a carbonyl or RuO4 too far uphill, by about half of its enthalpy's mean size, so a lack of growth, or etching, may be false even where they agree.", "doubt": "As the precursor lands, a ligand already lets go of much of its hold on the metal, so its binding includes that, and its first barriers aren't those of the whole molecule. Whether a search finds such a form is partly chance, and can make similar precursors' binding differ by over 2 eV. The precursor's carbon has no sink in the model's main runs, so any that stays shuts the face, and limits the growth by assumption. A lack of deposition by the precursor alone, or a window's upper end, is therefore no sign that it's stable. In the other limit, if its carbon can also become graphite with no barrier, which may be too easy, the precursor alone first goes on depositing at 125 °C in rev-vdW-DF2. Only bare C atoms and chains become graphite, so any other fragments can jam the face, and delay that by over 100 K. Near or below the simulated amounts of O*, DFT's layers rebuild the face or react, so their saturation is unsure, and a real face may go on reacting. Whether rev-vdW-DF2 has a window rests on which adsorbates are assumed to crowd each other.", "rev-vdW-DF2": {"outcomes": {"50 to 125 °C": "no growth of Mo, with solid MoO2 favoured", "150 to 650 °C": "self-limited growth"}, "°C": [100, 150, 200, 250, 300, 350, 400], "Mo in a cycle": [0, 0.47, 0.48, 0.22, 0.2, 0.2, 0.19], "Mo from the precursor alone, with no sink for its carbon": [0.028, 0, 0, 0, 0, 0, 0], "Mo from the precursor alone, if its residues can form solids, and its carbon graphite, with no barrier": [0.13, 3.5, 5.6, 1800, 140000, 130000, 130000], "still_changing_in_the_last_cycle": "150 to 200 °C", "earlier_cycles_that_did_grow_where_the_last_doesn't,_if_ten_or_more": {"125 °C": 58}, "C left in broken ligands by its first dose": [9.1, 14, 14, 14, 14, 14, 14], "at_125_°C_where_the_cycles_give_no_growth": {"left_on_each_nm2": {"O*": 16, "H*": 6.5, "MoO(CH2CHCHCH2)*": 2.2}}}, "r²SCAN+rVV10": {"outcomes": {"50 to 200 °C": "no growth of Mo, with solid MoO2 favoured", "225 °C": "self-limited growth", "250 to 500 °C": "no growth of Mo", "525 to 650 °C": "self-limited growth"}, "°C": [100, 150, 200, 250, 300, 350, 400], "Mo in a cycle": [0, 0, 0, 0.096, 0.12, 0.11, 0.11], "Mo from the precursor alone, with no sink for its carbon": [0, 0, 0, 0, 0, 0, 0], "Mo from the precursor alone, if its residues can form solids, and its carbon graphite, with no barrier": [0, 3.4, 3.5, 8.1, 1800, 130000, 130000], "still_changing_in_the_last_cycle": "225 to 250 °C", "earlier_cycles_that_did_grow_where_the_last_doesn't,_if_ten_or_more": {"175 °C": 49, "200 °C": 37, "250 °C": 27}, "C left in broken ligands by its first dose": [8.7, 11, 14, 14, 14, 14, 14], "at_200_°C_where_the_cycles_give_no_growth": {"left_on_each_nm2": {"O*": 14, "H*": 9.7, "MoO(CH2CHCHCH2)*": 2.2}}}, "optB88-vdW": {"outcomes": {"50 to 150 °C": "no growth of Mo, with solid MoO2 favoured", "175 to 250 °C": "self-limited growth", "275 to 300 °C": "self-limited growth, with solid MoO2 favoured", "325 to 650 °C": "self-limited growth"}, "°C": [100, 150, 200, 250, 300, 350, 400], "Mo in a cycle": [0, 0, 0.99, 0.32, 0.26, 0.24, 0.24], "Mo from the precursor alone, with no sink for its carbon": [0, 0, 0, 0, 0, 0, 0], "Mo from the precursor alone, if its residues can form solids, and its carbon graphite, with no barrier": [2.7, 3.7, 780, 15000, 120000, 130000, 130000], "still_changing_in_the_last_cycle": "100 to 175 °C", "earlier_cycles_that_did_grow_where_the_last_doesn't,_if_ten_or_more": {"100 °C": 74, "125 °C": 96, "150 °C": 80}, "C left in broken ligands by its first dose": [14, 14, 14, 14, 14, 14, 14], "at_150_°C_where_the_cycles_give_no_growth": {"left_on_each_nm2": {"O*": 15, "H*": 2.3, "MoO(CH2CHCHCH2)*": 2.2}}}, "RPBE": {"outcomes": {"50 to 125 °C": "no growth of Mo, with solid Mo4O11 favoured", "150 to 650 °C": "self-limited growth"}, "°C": [100, 150, 200, 250, 300, 350, 400], "Mo in a cycle": [0, 1.1, 1.4, 1.0, 1.1, 1.1, 1.0], "Mo from the precursor alone, with no sink for its carbon": [0, 0, 0, 0, 0, 0, 0], "Mo from the precursor alone, if its residues can form solids, and its carbon graphite, with no barrier": [4.9, 120, 2100, 20000, 110000, 130000, 130000], "still_changing_in_the_last_cycle": "125 °C", "earlier_cycles_that_did_grow_where_the_last_doesn't,_if_ten_or_more": {"125 °C": 69}, "C left in broken ligands by its first dose": [12, 12, 12, 12, 12, 12, 12], "at_125_°C_where_the_cycles_give_no_growth": {"left_on_each_nm2": {"O*": 14, "MoO(CH2CHCHCH2)*": 2.2}}}, "rev-vdW-DF2, if every adsorbate crowds every other": {"50 to 150 °C": "no growth of Mo, with solid C favoured", "175 to 650 °C": "no growth of Mo, with solid MoO2 favoured"}}, "one_simulated_cycle": {"about": "Cycle 35 of rev-vdW-DF2's simulation at 275 °C, on each nm². Only the largest amounts are given.", "doses": [{"dose": "Mo(CH2CHCHCH2)3", "gases_given_off_less_taken_up": {"H2(g)": 1.2, "Mo(CH2CHCHCH2)3(g)": -0.21, "CH2CHCHCH2(g)": 0.2}, "left_after_its_purge": {"O*": 14, "C2*": 6.6, "C*": 0.99}}, {"dose": "O2", "gases_given_off_less_taken_up": {"O2(g)": -15, "CO2(g)": 14}, "left_after_its_purge": {"O*": 16}}, {"dose": "CH3OH", "gases_given_off_less_taken_up": {"H2(g)": 3100, "CH3OH(g)": -1600, "CO(g)": 1500, "CO2(g)": 14}, "left_after_its_purge": {"O*": 14, "C2*": 5.8, "C*": 1.1}}]}, "simulated_window_up_to_400_°C": {"rev-vdW-DF2": "150 to 400 °C", "r²SCAN+rVV10": "225 °C", "optB88-vdW": "175 to 250 and 325 to 400 °C", "RPBE": "150 to 400 °C", "agreement": "All have one, and share 225 °C.", "rev-vdW-DF2, if every adsorbate crowds every other": "none", "rev-vdW-DF2, if the steps whose tops weren't found have no barrier": "150 to 400 °C", "what the precursor's own deposition leaves of each window if its carbon can also become graphite with no barrier": {"rev-vdW-DF2": "none", "r²SCAN+rVV10": "none", "optB88-vdW": "none", "RPBE": "none"}, "caveat": "Within rev-vdW-DF2's window, a long dose of the precursor by itself favours solid C. It might go on decomposing on that solid, which the model can't show, so a real window may end far lower.", "solids_within_a_cycle": "At 275 °C rev-vdW-DF2 favours solid C after Mo(CH2CHCHCH2)3, by 0.60 eV an atom; and MoO2 after O2, by 1.62 eV an atom; and MoC after CH3OH, by 0.34 eV an atom. The model keeps such atoms on top, for another dose to remove, so a real film may be less pure, or that solid.", "self-limited growth, without the window's other conditions": {"rev-vdW-DF2": "150 to 400 °C", "r²SCAN+rVV10": "225 °C", "optB88-vdW": "175 to 400 °C", "RPBE": "150 to 400 °C"}}}